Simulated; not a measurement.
{"formula": "ZnSnP2", "space_group": "I-42d", "property": "the elastic constants, and the bulk, shear and Young's moduli", "method": {"name": "small strains, starting from the crystal as relaxed in vdW-DF2", "program": "VASP 6.6.1", "run_in": "vdW-DF2", "as_run": ["VASP strained the relaxed crystal, in vdW-DF2."], "in_general": "The cell is strained slightly along each independent direction, its atoms are relaxed, and the elastic constants are read from the stresses, in the ground state's own method and magnetic order. The moduli are Hill's means for a dense polycrystal at 0 K. They say how a perfect crystal gives at first, and nothing of when it yields or breaks. Our DFT code, VASP or ABINIT gives the forces and stresses, and our own scripts fit the constants to them. Outside our DFT code they also relax the atoms, and they correct VASP's stress for its cutoff."}, "notes": ["VASP strained the relaxed crystal, in vdW-DF2."], "structure": {"cell": {"a": 5.851, "c": 11.733}, "sites": [["Zn", "4a", 0, 0, 0], ["Sn", "4b", 0, 0, 0.5], ["P", "8d", 0.229, 0.25, 0.125]], "relaxed_in": "vdW-DF2", "starting_structure": "a calculated one from the Materials Project"}, "values": {"bulk_modulus_in_GPa": 52, "shear_modulus_in_GPa": 34, "Young's_modulus_in_GPa": 84}, "notes_on_the_results": {"notes": ["Elastic constants in GPa (atoms relaxed under strains of about 1%, x along a and y in the plane of a and b): C₁₁ = 82.8, C₁₂ = 36.3, C₁₃ = 36.0, C₃₃ = 84.2, C₄₄ = 43.9, C₆₆ = 43.6.", "A polycrystal, by Hill's mean: bulk modulus 51.8 GPa, shear modulus 34.1 GPa, Young's modulus 84.0 GPa, Poisson's ratio 0.23."]}, "run_times": {"this_calculation": ["The learned potential PET-OMat, finite-difference Hessian to precondition DFT's relaxation, 4 runs (8 atoms): 11 to 12 s each on 4 vCPUs (AMD EPYC), summing to 46 s.", "VASP, vdW-DF2 relaxation in a fixed cell for the elastic constants, 4 runs (8 atoms, 12×12×12 k-mesh, 3 steps): 9.9 to 28 min each on 16 vCPUs (AMD EPYC), summing to 76 min.", "Together these used 20 vCPU-hours."]}}